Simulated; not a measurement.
{"formula": "TlSb4F13", "space_group": "I-4", "property": "effective masses", "method": {"name": "r²SCAN without spin–orbit coupling or phonons, as the bare bands' conductivity masses, averaged over each edge's carriers at 300 K", "program": "The DFT code and BoltzTraP2 26.3.1", "known_error": "We have no test on bands as narrow as its holes', whose masses depend strongly on the functional, and whose real carriers often hop as small polarons, while in our tests the electrons' masses of 12 semiconductors were 8% off HSE06's."}, "notes": ["A carrier's mass is the harmonic mean over directions.", "The distance to the next band is the least at one k-point, among the states within 0.1 eV of the edge.", "Spin–orbit coupling on its heavy atoms can change the masses markedly.", "Coordinates of k are in the reciprocal axes of the conventional cell.", "The remaining notes are on the crystal's structure and ground state.", "Without spin–orbit coupling, the gap in r²SCAN of a halide of Tl or Pb is typically about 10% too narrow."], "values": {"electron_mass_mₑ": 1.4, "electron_masses_by_direction_mₑ": {"in the ab plane": 1.1, "along c": 2.8}, "electron_density_of_states_mass_mₑ": 1.5, "effective_density_of_conduction_states_at_300_K_per_cm3": 4.5e+19, "conduction_bottom_at": "zone-boundary point k = (1, 0, 0)", "distance_to_the_next_conduction_band_eV": 0.38, "hole_mass_mₑ": 6.2, "hole_masses_by_direction_mₑ": {"in the ab plane": 6.7, "along c": 5.4}, "hole_density_of_states_mass_mₑ": 6.4, "effective_density_of_valence_states_at_300_K_per_cm3": 4.1e+20, "valence_top_at": "Γ", "distance_to_the_next_valence_band_eV": 0.17}, "structure": {"cell": {"a": 9.559, "c": 6.564}, "sites": [["Tl", "2a", 0, 0, 0], ["Sb", "8g", 0.0218, 0.3003, 0.4958], ["F", "2c", 0, 0.5, 0.25], ["F", "8g", 0.0736, 0.8489, 0.6542], ["F", "8g", 0.0813, 0.3676, 0.904], ["F", "8g", 0.0993, 0.7653, 0.2774]], "relaxed_in": "r²SCAN", "starting_structure": "a measured one from the Crystallography Open Database"}, "ground_state": {"method": "r²SCAN", "program": "dft", "energy_above_hull_meV_per_atom": 0, "magnetic_order": "none"}, "run_times": {"this_property": ["r²SCAN single point with band energies (18 atoms, 32 k-points, bands at 31 k-points): 25 s on 4 vCPUs (AMD EPYC).", "r²SCAN single point with band energies, 4 runs (18 atoms, 32 k-points): from 15 s (bands at 84 k-points) to 62 s (bands at 320 k-points) on 16 vCPUs (AMD EPYC), summing to 2.4 min.", "BoltzTraP2, band interpolation and Boltzmann transport (18 atoms, 7 bands, 284 irreducible k-points): 4 s on 4 vCPUs (AMD EPYC).", "Together these used 40 vCPU-minutes."]}}